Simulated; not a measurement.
{"formula": "C7H6BFO3", "space_group": "P-1", "property": "effective masses", "method": {"name": "r²SCAN+rVV10 without spin–orbit coupling or phonons, as the bare bands' conductivity masses, averaged over each edge's carriers at 300 K", "program": "The DFT code and BoltzTraP2 26.3.1"}, "notes": ["A carrier's mass is the harmonic mean over directions.", "The distance to the next band is the least at one k-point, among the states within 0.1 eV of the edge.", "Coordinates of k are in the reciprocal axes of the conventional cell.", "The remaining notes are on the crystal's structure and ground state.", "In a crystal of molecules, the gap in r²SCAN+rVV10 was typically 35 to 45% narrower than by G₀W₀ in our tests."], "caution": "Some of these results are doubtful; see the notes after them.", "values": {"electron_mass_mₑ": 10, "electron_masses_by_direction_mₑ": {"at 8° from a": 5.5, "at 7° from the normal to the ac plane": 14, "at 17° from c": 28}, "electron_density_of_states_mass_mₑ": 9.5, "effective_density_of_conduction_states_at_300_K_per_cm3": 7.4e+20, "conduction_bottom_at": "near k = (−0.5, 0.4, 0.18)", "distance_to_the_next_conduction_band_eV": 0.1, "hole_mass_mₑ": 16, "hole_masses_by_direction_mₑ": {"at 14° from a": 13, "at 14° from b": 14, "at 12° from the normal to the ab plane": 27}, "hole_density_of_states_mass_mₑ": 16, "effective_density_of_valence_states_at_300_K_per_cm3": 1.6e+21, "valence_top_at": "zone-boundary point k = (0.5, 0, −0.5)", "distance_to_the_next_valence_band_eV": 0.0}, "structure": {"cell": {"a": 6.834, "b": 7.479, "c": 7.966, "alpha": 102.57, "beta": 104.73, "gamma": 113.55}, "sites": [["C", "2i", 0.1552, 0.346, 0.1755], ["C", "2i", 0.1694, 0.273, 0.3205], ["C", "2i", 0.2071, 0.5535, 0.2166], ["C", "2i", 0.2322, 0.3954, 0.5057], ["C", "2i", 0.2372, 0.2885, 0.6386], ["C", "2i", 0.2696, 0.6806, 0.398], ["C", "2i", 0.2842, 0.6083, 0.5458], ["H", "2i", 0.1104, 0.2439, 0.0366], ["H", "2i", 0.1889, 0.1231, 0.5796], ["H", "2i", 0.2027, 0.6183, 0.1074], ["H", "2i", 0.3103, 0.8423, 0.4258], ["H", "2i", 0.393, 0.6072, 0.8888], ["H", "2i", 0.4385, 0.0684, 0.8662], ["B", "2i", 0.3655, 0.7806, 0.7423], ["O", "2i", 0.2913, 0.3645, 0.8071], ["O", "2i", 0.3792, 0.9661, 0.7402], ["O", "2i", 0.4269, 0.7543, 0.9081], ["F", "2i", 0.1234, 0.0722, 0.2793]], "relaxed_in": "r²SCAN+rVV10", "starting_structure": "a measured one from the Crystallography Open Database"}, "ground_state": {"method": "r²SCAN+rVV10", "program": "dft", "energy_above_hull_meV_per_atom": 277, "magnetic_order": "none"}, "notes_on_the_results": {"notes": ["A check of the slopes at some points suggests that the interpolation makes the holes about 10% too heavy.", "The remaining notes are on the crystal's structure and ground state.", "Its volume ends 9% smaller than in the measured structure from which it began. The calculation leaves out thermal and zero-point expansion."], "on_the_method": {"known_error": "We have no test on crystals of molecules or on bands as narrow as its electrons' and holes', whose masses depend strongly on the functional, and whose real carriers often hop as small polarons."}}, "run_times": {"this_property": ["r²SCAN+rVV10 single point with band energies, 6 runs (36 atoms, 36 k-points): from 6 s (bands at 1 k-point) to 17 s (bands at 320 k-points) on 16 vCPUs, summing to 71 s.", "BoltzTraP2, band interpolation and Boltzmann transport (36 atoms, 7 bands, 385 irreducible k-points): 7 s on 4 vCPUs (AMD EPYC).", "Together these used 19 vCPU-minutes."]}}